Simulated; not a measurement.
{"formula": "Ca2AgSn2", "space_group": "C2/m", "property": "orbital make-up of the electronic states", "method": {"name": "r²SCAN, with Löwdin's projections of the states", "program": "our DFT code", "known_error": "In our tests on 61 crystals, our DFT code and VASP agreed within 0.05 eV on a centre and 1 point on a share nine times in ten, but another choice of orbitals often changes a share by 10 to 60% of itself, and typically moves a centre by 0.1 eV, or by 0.3 for an early metal's d and 0.7 for a metal's p."}, "notes": ["Our DFT code projects the states on free atoms' orbitals, made orthogonal by Löwdin's method, and our own script averages over energy, so counts and shares are approximate.", "A shell's centre is the mean energy of the middle 80% of its filled states, over all its element's atoms, and its marks are the means around their 10% and 90% points. Its count includes its share of the bonds, so a formally empty shell has one too.", "Energies are from the Fermi level, and states are counted down to −12 eV, or −17 for Sn 5s and Sn 5p. A shell may have gaps between its marks, so its centre is a mean and needn't be a level. Weight in a distant band can pull a mark far out, and the centre too.", "Densities of states are of both spins, and are converged to about 5%, except beside narrow peaks and in dips. Those at the Fermi level are averaged over about 0.1 eV, so beside a steep edge they take in its tail.", "The rest of the states lies in shells that aren't named, such as most elements' outer s, or in no orbital, as between the atoms. Most metals' empty p shells aren't projected on, so their neighbours' counts and shares take in part of that weight.", "The empty d shell of Ca is projected on for the shares, and not for the counts.", "The d shell of Ca is wide enough to take in part of the neighbours' states, so its weight at the Fermi level can be too high.", "These states are calculated without spin–orbit coupling, which would split Sn 5p."], "values": {"filled_shells": {"Ag 4d": {"electrons_per_atom": 9.8, "centre_eV": -5.1, "lower_mark_eV": -5.6, "upper_mark_eV": -4.4}, "Sn 5s": {"electrons_per_atom": 1.6, "centre_eV": -7.3, "lower_mark_eV": -8.9, "upper_mark_eV": -3.2}, "Sn 5p": {"electrons_per_atom": 3.7, "centre_eV": -2.02, "lower_mark_eV": -5.0, "upper_mark_eV": -0.5}}, "states_at_the_fermi_level_per_eV_per_atom": 0.33, "mean_states_per_eV_per_atom_in_ranges_from_the_fermi_level": {"−1.5 to 0 eV": 0.54, "−0.3 to 0 eV": 0.36, "0 to 0.3 eV": 0.28, "0 to 1.5 eV": 0.39}, "shares_at_the_fermi_level_percent": {"Sn 5p": 56, "Ca 3d": 31, "Ag 4d": 4, "Sn 5s": 2, "the rest": 7}, "states_at_the_fermi_level_per_eV_per_atom_of_its_element": {"Ca 3d": 0.25, "Ag 4d": 0.062, "Sn 5s": 0.016, "Sn 5p": 0.45}}, "structure": {"cell": {"a": 11.369, "b": 4.74, "c": 11.274, "beta": 117.15}, "sites": [["Ca", "4i", 0.016, 0, 0.3334], ["Ca", "4i", 0.1821, 0, 0.1056], ["Ag", "4i", 0.2785, 0, 0.6554], ["Sn", "4i", 0.358, 0, 0.434], ["Sn", "4i", 0.475, 0, 0.1161]], "relaxed_in": "r²SCAN", "starting_structure": "a calculated one from the Alexandria database"}, "ground_state": {"method": "r²SCAN", "program": "our DFT code", "energy_above_hull_meV_per_atom": 10, "magnetic_order": "none"}, "notes_on_the_results": {"notes": ["Within 1.5 eV of the Fermi level the density of states, per eV and atom and averaged over about 0.1 eV, is highest (0.76) at +1.25 eV. It stays above half of that from +0.88 to +1.48 eV. Within 1.5 eV of the Fermi level it is lowest (0.15) at +0.60 eV."]}, "run_times": {"this_property": ["Our DFT code, r²SCAN single point with density of states, 2 runs (10 atoms, 8×8×8 k-mesh, 16×16×16 k-mesh for the density of states): 77 s to 1.7 min each on 16 vCPUs (AMD EPYC).", "Of these, the runs added for the analysis of the shells (methods run: r²SCAN) used 21 vCPU-minutes.", "Of these, the runs added for the analysis of the Fermi level (methods run: r²SCAN) used 27 vCPU-minutes.", "A calculation may also rest on runs that weren't added for it."]}}